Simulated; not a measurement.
{"formula": "Zr2Pt2Ga", "space_group": "C2/c", "property": "plasma frequency and Fermi velocity", "method": {"name": "r²SCAN", "program": "The DFT code and BoltzTraP2 26.3.1", "known_error": "In our tests on 28 metals, its plasma frequencies missed the measured ones by 13% in the median and were mostly too high, most of all in the magnets Fe and FeSn, at 1.7 and 2.6 times the measured."}, "notes": ["BoltzTraP2 interpolated the bands from 2341 irreducible k-points. The sums over the Fermi surface are at 300 K, without spin–orbit coupling. The plasma frequency is Drude's, unscreened. All electrons are taken to have one mean free path λ, which isn't calculated. Correlations that make electrons heavier are left out."], "structure": {"cell": {"a": 9.385, "b": 5.665, "c": 7.104, "beta": 108.04}, "sites": [["Zr", "8f", 0.1609, 0.1182, 0.1503], ["Pt", "8f", 0.1228, 0.3783, 0.4793], ["Ga", "4e", 0, 0.7315, 0.25]], "relaxed_in": "r²SCAN", "starting_structure": "a calculated one from the Alexandria database"}, "values": {"plasma_frequency_eV": 2.65, "rms_fermi_velocity_1e5_m_per_s": 2.31, "resistivity_times_mean_free_path_1e-16_ohm_m2": 18.1, "lowest_plasma_frequency_eV": 2.42, "highest_plasma_frequency_eV": 2.82, "resistivity_times_mean_free_path_along_best_axis_1e-16_ohm_m2": 16.0, "resistivity_times_mean_free_path_along_worst_axis_1e-16_ohm_m2": 20.8}, "ground_state": {"method": "r²SCAN", "program": "dft", "energy_above_hull_meV_per_atom": 112, "magnetic_order": "none"}, "notes_on_the_results": {"notes": ["The plasma frequency is 2.82 eV along b, 2.70 at 15° from [10−1] and 2.42 at 2° from [101], with a root mean square of 2.65. On their own k-mesh, these sums have 0.90 states per eV and atom at the Fermi level.", "The resistivity times λ is 16.0 × 10⁻¹⁶ Ω m² along b, 18.2 at 14° from [10−1] and 20.8 at 3° from [101], with a harmonic mean of 18.1."]}, "run_times": {"this_property": ["r²SCAN single point with band energies, 8 runs (10 atoms, 245 k-points): from 12 s (bands at 320 k-points) to 44 s (bands at 1,170 k-points) on 16 vCPUs, summing to 3.2 min.", "BoltzTraP2, band interpolation and Boltzmann transport, 4 runs (10 atoms, 6 bands): from 3 s (111 irreducible k-points) to 25 s (2,341 irreducible k-points) on 4 vCPUs (AMD EPYC), summing to 36 s.", "Together these used 54 vCPU-minutes."]}}